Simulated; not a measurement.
{"formula": "Rh6Ga5Sn", "space_group": "Cmmm", "property": "relaxed structure and formation energy", "method": {"name": "r²SCAN", "program": "dft", "known_error": "On alloys and other crystals with few anions or none in our tests, it missed measured formation enthalpies by 0.05 eV per atom and volumes by 1.5% on average. Its competing phases and elements may have used any of our builds. Put on one zero, their energies agreed within 0.13 meV per atom in nine of ten, but about one magnetic run in fifty ended in another state."}, "notes": ["A learned potential took the relaxation's first steps, and DFT finished it. No distortion of lower symmetry was looked for, except any that an order of spins or orbitals brings, so the crystal may be unstable against one.", "The values with spin–orbit coupling rest on a further run, with no atom moved. All the others leave it out.", "The hull is built from a list of measured and predicted phases of these elements, in the same method. Most of those were relaxed by a learned potential and then loosely by DFT, which in a few left the potential's cell as it was.", "In our tests the cohesive energies of 22 transition metals missed by 0.4 eV per atom on average, and a compound carries its elements' errors in proportion.", "The states at the Fermi level are averaged over about 0.1 eV.", "A label such as Rh1 counts that element's sites, in the structure's order.", "The formation energy is relative to fcc Rh, α-Ga and grey Sn.", "Our list of phases has no other structure of this formula, so none was compared.", "r²SCAN puts grey tin, the reference for Sn, about 0.1 eV per atom too far below white tin, the metal (against the real difference in Mehl et al., arXiv:2010.07168). So a metal's formation energy can be about 0.1 eV too high for each Sn atom, as our fit to measured intermetallics also finds, with a wide scatter. That changes its energy above the hull only where elemental Sn is a competing phase."], "values": {"formation_energy_eV_per_atom": -0.63, "energy_above_hull_meV_per_atom": 57, "cohesive_energy_eV_per_atom": 4.81, "band_gap_eV": 0.0, "states_at_fermi_level_per_eV_per_atom": 0.31, "unenhanced_sommerfeld_coefficient_mJ_per_K2_per_mol_of_atoms": 0.74, "density_g_per_cm3": 10.62, "volume_Å3_per_atom": 14.14, "magnetic_order": "none", "formation_energy_with_spin_orbit_eV_per_atom": -0.627, "band_gap_with_spin_orbit_eV": 0.0, "states_at_fermi_level_with_spin_orbit_per_eV_per_atom": 0.31, "dimensions_of_bonding": 3, "is_polar": false, "nearest_neighbours_Å": {"Rh–Ga": 2.59, "Rh–Sn": 2.69}, "neighbours": {"Rh1": "6 Ga (2 at 2.59, 2 at 2.60 and 2 at 2.75 Å), 2 Sn at 2.69 Å and 5 Rh (4 at 2.96 and 1 at 3.09 Å)", "Rh2": "7 Ga at 2.60 to 2.67 Å, 1 Sn at 2.70 Å and 4 Rh (2 at 2.91 and 2 at 2.96 Å)", "Ga1": "8 Rh (4 at 2.59 and 4 at 2.64 Å) and 4 Ga at 2.95 Å", "Ga2": "8 Rh (4 at 2.60 and 4 at 2.61 Å) and 4 Ga at 2.95 Å", "Ga3": "8 Rh (2 at 2.61, 4 at 2.67 and 2 at 2.75 Å), 2 Ga at 2.86 Å and 2 Sn at 2.99 Å", "Sn": "8 Rh (4 at 2.69 and 4 at 2.70 Å) and 4 Ga at 2.99 Å"}, "lowest_mixture_of_other_formulas": [{"formula": "RhGa", "space_group": "Pm-3m", "share_of_atoms": 0.833, "formation_energy_eV_per_atom": -0.727, "structure_is_from": "the Materials Project"}, {"formula": "RhSn", "space_group": "Pnma", "share_of_atoms": 0.167, "formation_energy_eV_per_atom": -0.488, "structure_is_by_analogy": true}], "energy_above_that_mixture_meV_per_atom": 57}, "structure": {"cell": {"a": 4.16, "b": 12.532, "c": 6.508}, "sites": [["Rh", "4k", 0, 0, 0.2375], ["Rh", "8n", 0, 0.3315, 0.2426], ["Ga", "2b", 0.5, 0, 0], ["Ga", "4i", 0, 0.1665, 0], ["Ga", "4j", 0, 0.1715, 0.5], ["Sn", "2c", 0.5, 0, 0.5]], "relaxed_in": "r²SCAN", "before_relaxation": {"source": "a calculated one from the Alexandria database", "space_group": "Cmmm", "cell": {"a": 4.235, "b": 12.738, "c": 6.51}, "sites": [["Rh", "4k", 0, 0, 0.2389], ["Rh", "8n", 0, 0.3313, 0.2431], ["Ga", "2b", 0.5, 0, 0], ["Ga", "4i", 0, 0.1663, 0], ["Ga", "4j", 0, 0.1711, 0.5], ["Sn", "2c", 0.5, 0, 0.5]]}}, "notes_on_the_results": {"notes": ["The RhSn in the mixture lies 27 meV per atom below a measured form, which is in space group P2_13 (COD 1538742).", "No lower state came from starting with parallel spins."]}, "run_times": {"relaxation_and_ground_state": ["The learned potential PET-MAD, first guess at the structure, which DFT may not use (12 atoms): 12 s on 4 vCPUs (AMD EPYC).", "r²SCAN single point, 5 runs (12 atoms): from 8 s (72 k-points, spin-polarised) to 27 s (480 k-points) on 4 vCPUs (AMD EPYC), summing to 79 s.", "r²SCAN relaxation, 2 runs (12 atoms): 15 s (216 k-points, 7 steps) and 19 s (480 k-points, 5 steps) on 16 vCPUs (AMD EPYC).", "r²SCAN single point with band energies (12 atoms, 300 k-points, bands at 220 k-points): 12 s on 16 vCPUs (AMD EPYC).", "r²SCAN single point with density of states (12 atoms, 144 k-points, 1,152-point k-mesh for the density of states): 11 s on 16 vCPUs (AMD EPYC).", "r²SCAN+SOC single point with density of states (12 atoms, 144 k-points, 1,152-point k-mesh for the density of states): 37 s on 16 vCPUs (AMD EPYC).", "Together these used 31 vCPU-minutes."]}}